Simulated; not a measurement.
{"formula": "CuVO(SeO3)2", "space_group": "P2_1/c", "property": "phonon spectrum", "method": {"name": "harmonic phonons by finite displacements in r²SCAN+rVV10", "program": "The DFT code for the forces and phonopy 4.13 for the interpolation, with our own scripts for the force constants and sums", "known_error": "In our tests of r²SCAN on magnetic insulators, mostly with a U, the highest optical frequency at Γ, without any longitudinal shift, was typically 1% from the measured one and at worst 35% (17 crystals), and the entropy, which lacks the spins' part, up to 22% too low (4)."}, "notes": ["The force constants are from frozen waves at 8 distinct wavevectors, on a superlattice that is at least 15 Å across.", "The LO–TO splitting is from Born charges and ε∞ found by perturbation theory with PBEsol+U, on the crystal as relaxed in PBEsol+U, with a U of 7 eV on Cu and 2.4 eV on V, so the longitudinal modes and the highest frequency are less sure than the rest.", "The optical frequencies at Γ are without the shift of the longitudinal modes.", "The sums over the modes are given whether or not the crystal survives to each temperature, and leave out anharmonicity, thermal expansion and the spins' part.", "An instability between the calculated wavevectors could be missed, as could a weak one to a uniform strain.", "The Debye temperature is that of a Debye spectrum with the same mean frequency, and can lie far from the usual one, which rests on the sound waves.", "The dispersion's lines are in the reciprocal axes of the conventional cell, and run from Γ up to the wave that doubles the primitive cell. A point with * is interpolated, which is least sure for the lowest branches, and can make a real mode imaginary. At ζ = 0 the longitudinal modes have their shift for that direction. Only the lowest and the highest modes are listed, and … stands for the rest.", "Wavevectors q are in the reciprocal axes of the conventional cell.", "The remaining notes are on the crystal's structure and ground state.", "r²SCAN binds monovalent Cu in oxides too weakly against divalent Cu and the metal, by about 0.1 eV for each Cu atom in our test against measurement. So it makes Cu₂O unstable against CuO and Cu, though the real one is stable.", "Without a U, the gap in r²SCAN+rVV10 of a compound with moments on an open d shell can be several times too narrow.", "r²SCAN+rVV10 can choose the wrong magnetic order, or give one to a crystal that really has none."], "structure": {"cell": {"a": 7.865, "b": 8.826, "c": 8.415, "beta": 101.04}, "sites": [["Cu", "4e", 0.1323, 0.1231, 0.4836], ["V", "4e", 0.2005, 0.5068, 0.4454], ["Se", "4e", 0.1771, 0.673, 0.785], ["Se", "4e", 0.383, 0.2305, 0.2506], ["O", "4e", 0.0587, 0.595, 0.6103], ["O", "4e", 0.0822, 0.5923, 0.9325], ["O", "4e", 0.0839, 0.6534, 0.2748], ["O", "4e", 0.2286, 0.181, 0.0787], ["O", "4e", 0.2772, 0.1028, 0.7702], ["O", "4e", 0.3349, 0.1074, 0.3873], ["O", "4e", 0.365, 0.6109, 0.5179]], "relaxed_in": "r²SCAN+rVV10", "starting_structure": "a measured one from the Crystallography Open Database"}, "values": {"has_imaginary_modes": false, "highest_frequency_cm-1": 998, "optical_frequencies_at_gamma_cm-1": [64, 66, 79, 81, 92, 92, 95, 105, 106, 109, 115, 115, 117, 122, 124, 125, 136, 137, 142, 144, 145, 149, 150, 158, 159, 159, 172, 175, 176, 177, 180, 181, 183, 189, 190, 192, 197, 204, 207, 207, 209, 211, 232, 232, 235, 236, 237, 239, 251, 252, 253, 256, 258, 265, 270, 272, 279, 288, 291, 295, 297, 300, 302, 303, 304, 310, 311, 313, 327, 339, 342, 350, 355, 366, 376, 377, 383, 418, 419, 421, 424, 434, 440, 446, 450, 451, 454, 461, 463, 482, 487, 499, 500, 511, 521, 523, 524, 534, 540, 547, 565, 626, 630, 636, 640, 649, 649, 700, 701, 710, 716, 726, 730, 731, 735, 749, 765, 800, 805, 814, 819, 820, 826, 832, 836, 964, 972, 976, 977], "highest_longitudinal_frequency_at_gamma_cm-1": 998, "frequencies_at_zone_boundary_cm-1": {"q = (1/2, 0, 0)": [23, 29, 48, 59, 62, 74, 85, 89, 93, 98, 102, 105, 113, 115, 116, 120, 121, 123, 126, 133, 134, 136, 143, 145, 149, 157, 159, 159, 167, 170, 171, 176, 179, 179, 180, 184, 185, 189, 191, 192, 201, 204, 205, 212, 214, 230, 233, 233, 234, 237, 239, 250, 251, 252, 257, 261, 270, 271, 277, 280, 281, 292, 295, 298, 300, 303, 304, 305, 310, 311, 318, 337, 339, 345, 348, 356, 364, 376, 378, 385, 418, 421, 422, 428, 434, 440, 446, 448, 452, 454, 464, 464, 482, 488, 500, 501, 513, 522, 524, 525, 533, 539, 548, 581, 629, 631, 631, 640, 648, 659, 701, 710, 712, 716, 724, 731, 734, 737, 744, 755, 804, 804, 816, 819, 819, 833, 834, 834, 968, 970, 980, 991], "q = (0, 1/2, 0)": [38, 38, 54, 54, 82, 82, 92, 92, 97, 97, 107, 107, 112, 112, 118, 118, 119, 119, 126, 126, 128, 128, 145, 145, 147, 147, 154, 154, 164, 164, 172, 172, 182, 182, 184, 184, 187, 187, 199, 199, 204, 204, 207, 207, 224, 224, 228, 228, 237, 237, 245, 245, 251, 251, 258, 258, 269, 269, 280, 280, 287, 287, 289, 289, 298, 298, 305, 305, 317, 317, 322, 322, 337, 337, 360, 360, 372, 372, 385, 385, 421, 421, 422, 422, 441, 441, 448, 448, 450, 450, 459, 459, 489, 489, 500, 500, 515, 515, 529, 529, 542, 542, 552, 552, 627, 627, 635, 635, 655, 655, 699, 699, 721, 721, 735, 735, 741, 741, 754, 754, 801, 801, 814, 814, 823, 823, 836, 836, 971, 971, 977, 977], "q = (0, 0, 1/2)": [42, 42, 62, 62, 77, 77, 85, 85, 95, 95, 95, 95, 114, 114, 121, 121, 127, 127, 131, 131, 135, 135, 139, 139, 145, 145, 163, 163, 168, 168, 178, 178, 184, 184, 186, 186, 188, 188, 195, 195, 198, 198, 208, 208, 215, 215, 217, 217, 241, 241, 248, 248, 259, 259, 262, 262, 269, 269, 276, 276, 282, 282, 293, 293, 301, 301, 306, 306, 315, 315, 326, 326, 341, 341, 357, 357, 373, 373, 379, 379, 416, 416, 418, 418, 443, 443, 451, 451, 462, 462, 466, 466, 485, 485, 503, 503, 516, 516, 527, 527, 538, 538, 548, 548, 637, 637, 644, 644, 662, 662, 706, 706, 719, 719, 729, 729, 748, 748, 754, 754, 807, 807, 814, 814, 826, 826, 834, 834, 972, 972, 974, 974], "q = (0, 1/2, 1/2)": [49, 49, 62, 62, 76, 76, 78, 78, 89, 89, 98, 98, 112, 112, 112, 112, 124, 124, 133, 133, 144, 144, 149, 149, 154, 154, 154, 154, 168, 168, 171, 171, 186, 186, 187, 187, 188, 188, 197, 197, 200, 200, 205, 205, 214, 214, 217, 217, 246, 246, 252, 252, 252, 252, 258, 258, 270, 270, 273, 273, 286, 286, 291, 291, 296, 296, 300, 300, 316, 316, 327, 327, 344, 344, 354, 354, 376, 376, 379, 379, 415, 415, 416, 416, 440, 440, 447, 447, 454, 454, 457, 457, 488, 488, 512, 512, 522, 522, 523, 523, 543, 543, 546, 546, 634, 634, 635, 635, 665, 665, 685, 685, 721, 721, 730, 730, 749, 749, 755, 755, 807, 807, 807, 807, 826, 826, 834, 834, 972, 972, 973, 973], "q = (1/2, 0, 1/2)": [49, 49, 62, 62, 79, 79, 85, 85, 90, 90, 100, 100, 117, 117, 118, 118, 122, 122, 131, 131, 136, 136, 141, 141, 147, 147, 165, 165, 170, 170, 176, 176, 180, 180, 185, 185, 187, 187, 189, 189, 198, 198, 209, 209, 209, 209, 218, 218, 242, 242, 249, 249, 258, 258, 263, 263, 270, 270, 279, 279, 286, 286, 286, 286, 302, 302, 306, 306, 319, 319, 322, 322, 349, 349, 354, 354, 370, 370, 381, 381, 416, 416, 419, 419, 443, 443, 452, 452, 456, 456, 473, 473, 484, 484, 502, 502, 518, 518, 524, 524, 538, 538, 549, 549, 635, 635, 649, 649, 664, 664, 696, 696, 719, 719, 726, 726, 737, 737, 748, 748, 808, 808, 815, 815, 826, 826, 836, 836, 974, 974, 976, 976], "q = (1/2, 1/2, 0)": [53, 53, 54, 54, 85, 85, 86, 86, 96, 96, 106, 106, 110, 110, 116, 116, 119, 119, 126, 126, 131, 131, 145, 145, 151, 151, 157, 157, 163, 163, 173, 173, 179, 179, 184, 184, 190, 190, 196, 196, 198, 198, 205, 205, 223, 223, 228, 228, 236, 236, 243, 243, 251, 251, 258, 258, 271, 271, 281, 281, 286, 286, 291, 291, 298, 298, 304, 304, 316, 316, 328, 328, 338, 338, 353, 353, 374, 374, 386, 386, 421, 421, 422, 422, 440, 440, 446, 446, 451, 451, 461, 461, 490, 490, 501, 501, 515, 515, 529, 529, 542, 542, 552, 552, 628, 628, 637, 637, 656, 656, 699, 699, 714, 714, 734, 734, 740, 740, 754, 754, 802, 802, 813, 813, 826, 826, 834, 834, 970, 970, 978, 978], "q = (1/2, 1/2, 1/2)": [60, 60, 66, 66, 75, 75, 80, 80, 90, 90, 92, 92, 106, 106, 116, 116, 123, 123, 126, 126, 147, 147, 149, 149, 156, 156, 159, 159, 170, 170, 172, 172, 178, 178, 184, 184, 188, 188, 195, 195, 196, 196, 210, 210, 214, 214, 216, 216, 241, 241, 251, 251, 251, 251, 261, 261, 270, 270, 272, 272, 289, 289, 291, 291, 297, 297, 298, 298, 322, 322, 328, 328, 348, 348, 348, 348, 377, 377, 379, 379, 415, 415, 416, 416, 440, 440, 445, 445, 457, 457, 458, 458, 488, 488, 510, 510, 523, 523, 525, 525, 543, 543, 544, 544, 631, 631, 641, 641, 667, 667, 682, 682, 719, 719, 727, 727, 748, 748, 754, 754, 806, 806, 810, 810, 830, 830, 831, 831, 972, 972, 974, 974]}, "dispersion_cm-1": {"(ζ, 0, 0)": {"ζ = 0": [0, 0, 0, 64, 66, 79, 81, 92, 93, 95, 105, 109, 109, 115, 115, 117, 122, "…", 836, 964, 972, 976, 996], "ζ = 1/4*": [16, 19, 33, 63, 63, 76, 83, 91, 93, 97, 103, 106, 110, 113, 118, "…", 835, 966, 971, 978, 994], "ζ = 1/2": [23, 29, 48, 59, 62, 74, 85, 89, 93, 98, 102, 105, 113, 115, 116, "…", 834, 968, 970, 980, 991]}, "(0, ζ, 0)": {"ζ = 0": [0, 0, 0, 65, 66, 80, 81, 92, 92, 95, 105, 106, 109, 115, 115, 117, 122, 124, "…", 837, 972, 975, 976, 977], "ζ = 1/4*": [17, 32, 45, 60, 69, 76, 86, 91, 96, 103, 103, 105, 106, 114, 116, "…", 836, 971, 973, 977, 977], "ζ = 1/2": [38, 38, 54, 54, 82, 82, 92, 92, 97, 97, 107, 107, 112, 112, 118, 118, 119, 119, 126, 126, 128, 128, 145, 145, 147, 147, 154, 154, 164, 164, "…", 814, 814, 823, 823, 836, 836, 971, 971, 977, 977]}, "(0, 0, ζ)": {"ζ = 0": [0, 0, 0, 64, 66, 79, 81, 92, 92, 95, 106, 109, 110, 115, 115, 117, 122, "…", 836, 964, 972, 976, 982], "ζ = 1/4*": [18, 35, 46, 61, 70, 76, 84, 87, 92, 96, 102, 105, 109, 118, 119, 119, "…", 835, 966, 973, 975, 979], "ζ = 1/2": [41, 41, 62, 62, 77, 77, 85, 85, 95, 95, 95, 95, 114, 114, 121, 121, 127, 127, 131, 131, 135, 135, 139, 139, 145, 145, 163, 163, 168, 168, "…", 814, 814, 826, 826, 834, 834, 972, 972, 974, 974]}}, "density_of_states": {"bin_width_cm-1": 50, "percent_of_modes": [1, 7, 11, 12, 8, 10, 7, 4, 6, 5, 7, 1, 3, 3, 5, 1, 6, 0, 0, 3]}, "mean_frequency_cm-1": 377, "mean_frequency_by_element_cm-1": {"Cu": 192, "V": 328, "Se": 259, "O": 443}, "debye_temperature_of_the_mean_frequency_K": 722, "widest_gap_cm-1": 121, "branch_groups": [{"branches": 80, "range_cm-1": [0, 396], "kinetic_energy_percent": {"O": 49, "Se": 24, "Cu": 14, "V": 12}}, {"branches": 14, "range_cm-1": [414, 491], "kinetic_energy_percent": {"O": 85}}, {"branches": 10, "range_cm-1": [499, 581], "kinetic_energy_percent": {"O": 86}}, {"branches": 16, "range_cm-1": [626, 765], "kinetic_energy_percent": {"O": 85, "Se": 14}}, {"branches": 8, "range_cm-1": [800, 843], "kinetic_energy_percent": {"O": 90}}, {"branches": 4, "range_cm-1": [964, 998], "kinetic_energy_percent": {"O": 76, "V": 23}}], "zero_point_energy_meV_per_atom": 70.0, "vibrational_free_energy_meV_per_atom": {"50 K": 70, "100 K": 68, "200 K": 58, "298 K": 41, "600 K": -46, "1000 K": -216}, "vibrational_entropy_J_per_K_mol_atoms": {"50 K": 1.5, "100 K": 5.3, "200 K": 13.2, "298 K": 20.0, "600 K": 34.6, "1000 K": 46.7}, "isochoric_heat_capacity_J_per_K_mol_atoms": {"50 K": 3.1, "100 K": 8.2, "200 K": 14.9, "298 K": 18.6, "600 K": 22.8, "1000 K": 24.1}, "isochoric_specific_heat_at_298_K_J_per_g_K": 0.532, "mean_on_site_force_constant_N_per_m": {"Cu": 191, "V": 476, "Se": 513, "O": 241}, "rms_displacement_along_one_axis_at_298_K_Å": {"Cu": 0.103, "V": 0.083, "Se": 0.085, "O": 0.106}, "rms_displacement_along_one_axis_at_0_K_Å": {"Cu": 0.045, "V": 0.04, "Se": 0.038, "O": 0.06}, "rms_displacement_by_axis_at_298_K_Å": {"Cu": {"a": 0.111, "b": 0.091, "c": 0.102}, "V": {"a": 0.096, "b": 0.074, "c": 0.077}, "Se": {"a": 0.087, "b": 0.083, "c": 0.083}, "O": {"a": 0.118, "b": 0.096, "c": 0.1}}}, "ground_state": {"method": "r²SCAN+rVV10", "program": "dft", "energy_above_hull_meV_per_atom": 15, "magnetic_order": "antiferromagnetic"}, "notes_on_the_results": {"notes": ["The zone's boundary is listed only where a wave doubles the cell. The softest mode there has 42% of its kinetic energy on Se, 28% on O, 18% on Cu and 13% on V, and moves the atoms mostly along b.", "The forces are those of its calculated antiferromagnetic order at 0 K."]}, "run_times": {"this_property": ["r²SCAN+rVV10 single point, 100 runs (88 atoms, 64 k-points, spin-polarised): 2.4 to 16 min each on 16 vCPUs, summing to 8.1 h.", "r²SCAN+rVV10 single point, 198 runs (176 atoms, 32 k-points, spin-polarised): 3.6 to 24 min each on 32 vCPUs, summing to 23 h.", "PBEsol+U single point, 3 runs (88 atoms, spin-polarised): from 16 s (12 k-points) to 58 s (64 k-points) on 16 vCPUs (AMD EPYC), summing to 99 s.", "PBEsol+U search for the lowest filling of the orbitals (88 atoms, 4 k-points, spin-polarised, light settings): 92 s on 16 vCPUs (AMD EPYC).", "PBEsol+U relaxation, 2 runs (88 atoms, spin-polarised): 2.3 min (36 k-points, 2 steps) and 2.5 min (24 k-points, 9 steps) on 16 vCPUs (Intel Xeon).", "PBEsol+U single point with band energies, 2 runs (88 atoms, 36 k-points, spin-polarised): 81 s (bands at 36 k-points) and 2.6 min (bands at 55 k-points) on 16 vCPUs (AMD EPYC).", "PBEsol+U DFPT permittivity and Born charges with their ground state (88 atoms, 24 k-points, further k-points of its own for the field's response, spin-polarised): 9.4 min on 16 vCPUs (Intel Xeon).", "phonopy, phonon spectrum and thermal properties from given force constants (44 atoms): 32 s on 4 vCPUs (Intel Xeon).", "phonopy, phonon density of states from given force constants (44 atoms): 4 s on 4 vCPUs (Intel Xeon).", "phonopy, phonon dispersion from given force constants (44 atoms): 3 s on 4 vCPUs (Intel Xeon).", "Together these used 856 vCPU-hours."]}}